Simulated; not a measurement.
{"formula": "Pt3Si", "space_group": "C2/m", "property": "electron–phonon coupling and superconductivity", "method": {"name": "Harmonic phonons and their coupling to the electrons by linear response in PBEsol, with spin–orbit coupling, and then the isotropic Eliashberg equations, with an assumed μ* of 0.13, the conventional value (arXiv:cond-mat/9604124), which we take at the phonons' root mean square energy", "program": "dft", "known_error": "In our tests on 11 heavy superconductors it gave 0.4 to 3.4 times the measured transition temperatures, and typically 0.8 times."}, "notes": ["The mesh of phonons stands for a supercell 11 Å wide. The electrons' smearing of 0.4 eV, with which the phonons were calculated, can hide a weak charge-density wave. For the sums over the Fermi surface, the phonons and their coupling were interpolated onto a much denser mesh.", "A transition temperature of zero means that none was found down to 0.1 K.", "It's in PBEsol since we don't run r²SCAN's linear response with spin–orbit coupling."], "caution": "Some of these results are doubtful; see the notes after them.", "values": {"electron_phonon_coupling_lambda": 0.09, "lambda_by_the_element_that_moves": {"Pt": 0.08, "Si": 0.01}, "three_lowest_branches_share_of_lambda_percent": 21, "most_strongly_coupled_share_of_the_zone_that_gives_half_of_lambda_percent": 23, "superconducting_temperature_K": 0.0, "superconducting_temperature_at_other_mu_star_K": {"0.10": 0, "0.16": 0}, "superconducting_temperature_anisotropic_K": 0.0, "sommerfeld_coefficient_with_phonon_enhancement_mJ_per_K2_per_mol_of_formula_units": 1.2, "states_of_both_spins_at_fermi_level_per_eV_per_atom": 0.12, "plasma_energy_eV": 1.7, "root_mean_square_fermi_speed_1e6_m_per_s": 0.37, "coupling_weighted_logarithmic_mean_phonon_energy_meV": 12, "coupling_weighted_root_mean_square_phonon_energy_meV": 16, "lambda_times_mean_square_phonon_energy_meV2": 23, "phonon_energy_below_which_half_of_lambda_lies_meV": 12, "highest_phonon_energy_meV": 51}, "structure": {"cell": {"a": 7.685, "b": 7.859, "c": 5.39, "beta": 132.98}, "sites": [["Pt", "4g", 0, 0.1827, 0], ["Pt", "4h", 0, 0.2741, 0.5], ["Pt", "4i", 0.2848, 0, 0.6418], ["Si", "4i", 0.2879, 0, 0.0794]], "relaxed_in": "r²SCAN", "starting_structure": "a calculated one from the Materials Project"}, "ground_state": {"method": "r²SCAN", "program": "dft", "energy_above_hull_meV_per_atom": 72, "magnetic_order": "none"}, "notes_on_the_results": {"notes": ["The values aren't for the structure given, but for the one to which it relaxes again in PBEsol without spin–orbit coupling, where its volume is 1.9% smaller.", "The density of states is averaged over much less than 0.1 eV, and a mean over that range differs from it.", "With an eighth of the points on the mesh for the Fermi surface, λ comes out 3% lower. The full mesh's density of states is within 3% of the converged one. The phonons' own mesh wasn't refined. At q = (0, 0, 0.5), q = (0.5, 0.5, −0.5) and q = (1, 0, −0.5) in the reciprocal axes of the cell that is given, where a distortion would double the primitive cell, the phonons are merely interpolated, so an instability there could be missed."]}, "run_times": {"this_property": ["PBEsol single point, 2 runs (8 atoms): 5 s (75 k-points) and 20 s (9×9×9 k-mesh) on 4 vCPUs (AMD EPYC).", "PBEsol relaxation (8 atoms, 7×7×7 k-mesh, 6 steps): 11 s on 16 vCPUs (AMD EPYC).", "PBEsol+SOC DFPT electron–phonon coupling with its ground state, Boltzmann resistivity and Eliashberg equations (8 atoms, 324 k-points, 12-point q-mesh, 6,144-point fine k- and q-mesh): 2.6 h on 60 vCPUs (Intel Xeon).", "Together these used 159 vCPU-hours."]}}